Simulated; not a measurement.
{"step": "CCHCHCCHCHC* + O* → CCHCHCCHCC* + OH*", "face": "Rh(211)", "about": "Part of a network of reactions for the thermal atomic layer deposition of Rh on itself. The slab was cut from the crystal at rev-vdW-DF2's lattice (a = 3.811 Å), and is 8.4 Å thick, with its lowest 50% of atoms held. It has (111) terraces three atoms wide, between (100) steps. In rev-vdW-DF2's tests of this slab with Cl, CO and an adatom, a finer k-mesh than the energies' moved an energy of adsorption by up to 0.02 eV (1.3%), a wider cell (where the site was the same) by 0.006 eV (0.4%), and more held layers by 0.03 eV (1.7%), where the percentages are of those energies' mean size. The clean slab has no moment in rev-vdW-DF2, but r²SCAN+rVV10 has a magnetic state that is 2 meV an atom lower, which isn't used.", "method": "Plane-wave PAW DFT in our DFT code. rev-vdW-DF2 made the structures and vibrations, from starts that learned potentials proposed, and r²SCAN+rVV10, optB88-vdW and RPBE are single points on those structures. optB88-vdW is close kin to rev-vdW-DF2, so their agreement shows little, and RPBE has no dispersion, so it binds large fragments too weakly. A star marks what is adsorbed. Each fragment is alone in its cell on a clean face, where a film that grows is crowded and rough. Energies are electronic, with no zero-point energy unless they say so. The slab is Rh72, with its lowest 36 atoms held, in a cell of 1.07 nm² by 25 Å, with a dipole correction. Its k-mesh is 2×2 shifted for structures and 3×3 for energies, which are extrapolated from a Gaussian smearing of 0.2 eV. Each energy had a search for lower electronic states. rev-vdW-DF2's also tested for a magnet, and the other methods have spin only where it found one. Wavenumbers are with the slab held still, so by the reduced mass the stretch of a bond to one of its atoms is too low, by up to about half where that atom is much the lighter. Reactants and products are each at their lowest found, and apart, from runs that aren't among those timed here. Atoms count as bonded within 1.22 times the sum of their covalent radii plus 0.1 Å, and hollows of different stacking aren't told apart.", "search": "The learned potential PET-MAD began 18 scans and 40 guesses with the bonds half made, and refined the lowest, which it also tried at 24 other places. Another learned potential climbed from 32 copies of the lowest tops. DFT tried 3 of the lowest paths, and a lower one may exist. Moves between sites and conformers are taken to be faster than the step. One calculator jumped between all these structures, which is the likely cause of any warning on its trajectory's energy.", "known_errors": ["Against 15 barriers of small molecules on Ru, Rh, Ir and NiAl, derived from measurements (three are those of functionals that match molecular beams, one of them RPBE), the mean absolute error was 0.41 eV (46% of the mean size) in rev-vdW-DF2, 0.50 (55%) in r²SCAN+rVV10, 0.35 (39%) in optB88-vdW and 0.16 (18%) in RPBE. On average rev-vdW-DF2 put the 7 from the gas 0.56 eV (77%) too low, the 5 splittings on the surface 0.29 eV (31%) too low and the 3 recombinations 0.28 eV (22%) too high. In rev-vdW-DF2, 29 differences between them of over 0.2 eV (0.87 on average) were 58% off, and 86% had the right sign. So rev-vdW-DF2 missed our pass mark (0.2 eV and 25%, with differences under 50% off and 85% right in sign). RPBE met it. Trends between faces are barely tested. No measured case had a halogen, a precursor or a large ligand, or was on Mo or a silicide.", "A random 162 steps were searched again on PET-MAD alone, about three times as hard and from another seed. In rev-vdW-DF2 its top was over 0.1 eV lower (about 14% of a typical barrier) in 24, and that much higher in 11. Only 10 of the lower ones were converged saddles that lead to the products, and those were at most 0.5 eV lower.", "As a test of the program alone, VASP made r²SCAN+rVV10 single points on the same structures for 1099 steps of smaller fragments without spin. Its barriers differed from our DFT code's by a mean 0.004 eV (0.6% of their mean size), and by at most 0.03."], "outcome": "The top is a saddle that was converged on DFT's forces, with a negative curvature along its mode. DFT relaxations from its two sides gave the structures before and after it. Those could stop at 0.05 eV/Å, so either may be a shelf and no true minimum.", "top_above_the_reactants_eV": {"rev-vdW-DF2": 1.42, "r²SCAN+rVV10": 1.43, "optB88-vdW": 1.45, "RPBE": 1.51, "range": "0.09 eV, 6% of their mean size (0.03 eV without RPBE)"}, "reaction_energy_eV": {"rev-vdW-DF2": 0.53, "r²SCAN+rVV10": 0.39, "optB88-vdW": 0.63, "RPBE": 0.63, "range": "0.24 eV, 44% of their mean size (0.24 eV without RPBE)", "signs": "agree"}, "rates": {"about": "By transition-state theory, at kT/h over the highest in free energy of the top and the two sides, with no tunnelling, diffusion or count of equivalent paths. Where two fragments meet, a constant is per site, and is to be multiplied by both coverages. The adsorbate's atoms vibrate harmonically on a rigid slab, with imaginary modes and those under 50 cm⁻¹ raised to that, which understates the entropy of what is loosely bound.", "°C": [200, 300, 400], "forward": {"rev-vdW-DF2_zero_point_change_to_the_top_eV": -0.15, "rev-vdW-DF2_prefactor_over_the_top_at_300_°C_per_s": "8.2e+12", "log10_rate_constant_per_s": {"rev-vdW-DF2": [-0.7, 1.8, 3.5], "r²SCAN+rVV10": [-0.8, 1.6, 3.3], "optB88-vdW": [-1.1, 1.4, 3.2], "RPBE": [-1.7, 0.9, 2.7], "range": [1.0, 0.9, 0.8], "range_without_RPBE": [0.4, 0.4, 0.3]}}, "backward": {"rev-vdW-DF2_zero_point_change_to_the_top_eV": -0.11, "rev-vdW-DF2_prefactor_over_the_top_at_300_°C_per_s": "2.7e+12", "log10_rate_constant_per_s": {"rev-vdW-DF2": [4.1, 5.6, 6.6], "r²SCAN+rVV10": [2.5, 4.2, 5.5], "optB88-vdW": [4.8, 6.2, 7.1], "RPBE": [4.1, 5.6, 6.6], "range": [2.3, 2.0, 1.6], "range_without_RPBE": [2.3, 2.0, 1.6]}}}, "in_rev-vdW-DF2": {"apart": {"CCHCHCCHCHC*": "C to 3 Rh (×2); C to 1 Rh (×4); C to 2 Rh", "O*": "O to 2 Rh", "CCHCHCCHCC*": "C to 4 Rh; C to 2 Rh (×2); C to 1 Rh (×3); C to 3 Rh", "OH*": "O to 2 Rh"}, "along_the_path": {"before": {"eV_against_the_top_on_the_structures_mesh": -1.11, "parting_C9–H10_Å": 1.1, "forming_H10–O12_Å": 2.39, "bonded": "C to 3 Rh (×2); C to 1 Rh (×4); C to 2 Rh; O to 2 Rh"}, "top": {"eV_against_the_top_on_the_structures_mesh": 0.0, "parting_C9–H10_Å": 1.49, "forming_H10–O12_Å": 1.16, "bonded": "C to 3 Rh (×2); C to 1 Rh (×4); C to 2 Rh; O to 2 Rh"}, "after": {"eV_against_the_top_on_the_structures_mesh": -0.57, "parting_C9–H10_Å": 2.75, "forming_H10–O12_Å": 0.98, "bonded": "C to 3 Rh (×2); C to 1 Rh (×2); C to 2 Rh (×3); O to 2 Rh"}}, "at_the_top": {"bonds_to_the_slab_Å": {"C1–Rh(s)": [1.98, 1.99, 2.01], "C2–Rh(s)": [2.29], "C4–Rh(s)": [2.43], "C6–Rh(s)": [2.05, 2.06], "C7–Rh(s)": [2.46], "C9–Rh(s)": [2.35], "C11–Rh(s)": [2.01, 2.02, 2.02], "O12–Rh(s)": [1.95, 2.09]}, "own_bonds_Å": {"C1–C2": 1.45, "C2–C4": 1.44, "C4–C6": 1.46, "C6–C7": 1.46, "C7–C9": 1.43, "C9–C11": 1.39, "H10–O12": 1.16}, "bader_charge_e": -1.5, "bader_charges_e": {"C1": -0.33, "C2": -0.06, "C4": -0.08, "C6": -0.18, "C7": -0.06, "C9": -0.21, "C11": -0.34, "O12": -0.87}, "work_function_eV": {"clean": 5.15, "with_it": 4.89}, "d_band_centre_of_the_bonded_atoms_when_clean_eV": -1.77, "largest_move_of_a_slab_atom_Å": 0.18, "wavenumbers_cm-1": "1279i 166 211 246 256 301 320 348 364 399 416 432 462 485 500 504 581 665 701 753 799 856 969 994 1078 1104 1146 1161 1294 1301 1340 1350 1481 2999 3008 3023", "structure_Å": "C1 0.00 0.00 0.21; C2 -0.78 -0.74 1.19; H3 -0.22 -1.31 1.95; C4 -2.14 -0.42 1.48; H5 -2.50 -0.71 2.48; C6 -2.95 0.57 0.78; C7 -4.07 1.21 1.47; H8 -4.34 0.80 2.45; C9 -4.63 2.47 1.12; H10 -6.02 2.65 1.64; C11 -4.10 3.42 0.25; O12 -7.07 2.17 1.56; Rh(s) -0.61 -0.80 -1.50; Rh(s) 1.84 0.03 -0.59; Rh(s) -0.22 1.81 -0.60; Rh(s) -1.92 -2.40 0.11; Rh(s) -2.66 0.95 -1.22; Rh(s) -4.17 -0.88 0.01; Rh(s) -6.13 0.95 0.15; Rh(s) -4.79 2.63 -1.48; Rh(s) -4.44 5.23 -0.58; Rh(s) -2.29 3.53 -0.61; Rh(s) -8.23 2.73 0.09"}}, "run_times": ["a search for a fragment's poses with the learned potential PET-MAD (83 atoms): 768 s on 16 vCPUs (AMD EPYC).", "a search for a step's saddles with the learned potential PET-MAD (84 atoms): 2,285 s on 16 vCPUs (Intel Xeon).", "rev-vdW-DF2 search for a saddle and its ends in our DFT code, with the learned potential PET-MAD choosing the steps, 2 runs (84 atoms): 395 to 1,252 s each on 16 vCPUs (AMD EPYC, Intel Xeon).", "rev-vdW-DF2 relaxation of a slab in our DFT code (72 atoms): 34 s on 16 vCPUs (AMD EPYC).", "rev-vdW-DF2 single point on a slab in our DFT code, with a search for lower electronic states, 3 runs (72 to 84 atoms): 25 to 657 s each on 16 vCPUs (AMD EPYC, Intel Xeon).", "r²SCAN+rVV10 single point on a slab in our DFT code, with a search for lower electronic states, 2 runs (72 to 84 atoms): 122 to 172 s each on 16 vCPUs (AMD EPYC).", "optB88-vdW single point on a slab in our DFT code, with a search for lower electronic states, 2 runs (72 to 84 atoms): 38 to 55 s each on 16 vCPUs (AMD EPYC).", "RPBE single point on a slab in our DFT code, with a search for lower electronic states, 2 runs (72 to 84 atoms): 29 to 61 s each on 16 vCPUs (AMD EPYC, Intel Xeon).", "searches for saddles and their ends with a learned potential, and not DFT (84 atoms): 13 s on one shared H100.", "rev-vdW-DF2 force constants of an adsorbate by finite differences in our DFT code, 2 runs (84 atoms): 920 to 1,217 s each on 16 vCPUs (AMD EPYC, Intel Xeon)."]}